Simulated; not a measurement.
{"formula": "SrTe3O8", "space_group": "P4_2/m", "property": "Seebeck coefficient against doping and temperature", "of": {"carriers": "holes"}, "method": {"name": "Boltzmann equation at a constant relaxation time, on r²SCAN's bands with spin–orbit coupling", "program": "The DFT code and BoltzTraP2 26.3.1", "known_error": "In our only tests with gaps over 1 eV in r²SCAN, on three oxides and TiCoSb, whose gaps reach 2.2 eV, it fell short of all 14 measured coefficients, typically by a third."}, "notes": ["BoltzTraP2 interpolated the bands from 300 k-points that symmetry leaves distinct, and misses further points near the edges by about 1 meV.", "Each mass is that of one parabolic band with as many holes and the same conductivity or Seebeck coefficient.", "The values without an axis are for grains of all orientations side by side.", "While one sign of carrier conducts, the coefficient depends on how the relaxation time changes with energy, and not on its length. The second set of values has scattering in proportion to the density of states, which in doped crystals missed measurements by more, nearly always falling short, and sometimes had the wrong sign.", "The highest power factor is sought among the dopings of 10¹⁷ to 10²¹ per cm³ that give the coefficient the carriers' own sign, and leave the Fermi level within 0.5 eV of the gap.", "Doping only moves the Fermi level in the static crystal's bands, which is crude at 10²¹ per cm³. Phonon drag and polarons are left out, and whether the crystal can be so doped or so heated isn't calculated.", "The remaining notes are on the crystal's structure and ground state.", "The gap in r²SCAN is typically 20 to 30% too narrow, by our tests."], "structure": {"cell": {"a": 6.87, "c": 6.776}, "sites": [["Sr", "2e", 0, 0, 0.25], ["Te", "2c", 0, 0.5, 0], ["Te", "4j", 0.436, 0.2169, 0], ["O", "4j", 0.119, 0.2453, 0], ["O", "4j", 0.3231, 0.9541, 0], ["O", "8k", 0.1852, 0.5901, 0.1947]], "relaxed_in": "r²SCAN", "starting_structure": "a measured one from the Crystallography Open Database"}, "values": {"net_doping_per_cm3": [1e+18, 1e+19, 1e+20, 1e+21], "seebeck_coefficient_microvolt_per_K": {"300 K": [638, 440, 246, 74], "600 K": [711, 513, 315, 126], "900 K": [752, 553, 355, 162]}, "seebeck_coefficient_with_scattering_by_density_of_states_microvolt_per_K": {"300 K": [582, 385, 198, 54], "600 K": [671, 473, 277, 92], "900 K": [713, 515, 317, 124]}, "seebeck_coefficient_by_axis_microvolt_per_K": {"a": {"300 K": [642, 444, 251, 84], "600 K": [721, 523, 326, 137], "900 K": [762, 564, 366, 172]}, "c": {"300 K": [637, 439, 245, 72], "600 K": [709, 510, 313, 123], "900 K": [749, 551, 353, 160]}}, "conductivity_over_relaxation_time_1e18_per_ohm_m_s": {"300 K": [0.025, 0.25, 2.5, 21], "600 K": [0.021, 0.21, 2.0, 18], "900 K": [0.017, 0.17, 1.7, 15]}, "conductivity_over_relaxation_time_by_axis_1e18_per_ohm_m_s": {"a": {"300 K": [0.0064, 0.064, 0.63, 5.6], "600 K": [0.0056, 0.056, 0.55, 5.0], "900 K": [0.0047, 0.047, 0.47, 4.3]}, "c": {"300 K": [0.063, 0.63, 6.2, 51], "600 K": [0.051, 0.51, 5.0, 43], "900 K": [0.041, 0.41, 4.0, 35]}}, "fermi_level_below_the_valence_band_top_eV": {"300 K": [-0.13, -0.07, 0.0, 0.1], "600 K": [-0.31, -0.2, -0.07, 0.08], "900 K": [-0.52, -0.34, -0.16, 0.04]}, "conductivity_mass_in_electron_masses": {"300 K": [1.1, 1.1, 1.1, 1.4], "600 K": [1.4, 1.4, 1.4, 1.6], "900 K": [1.7, 1.7, 1.7, 1.9]}, "seebeck_mass_in_electron_masses": {"300 K": [3.1, 3.1, 3.1, 2.6], "600 K": [2.7, 2.7, 2.7, 2.4], "900 K": [2.5, 2.5, 2.4, 2.3]}, "highest_power_factor_over_relaxation_time_1e10_W_per_m_K2_s": {"300 K": 18, "600 K": 31, "900 K": 39}, "doping_at_that_power_factor_per_cm3": {"300 K": 3e+20, "600 K": 5e+20, "900 K": 8e+20}, "seebeck_coefficient_at_that_power_factor_microvolt_per_K": {"300 K": 162, "600 K": 177, "900 K": 184}, "gap_of_these_bands_eV": 2.95}, "ground_state": {"method": "r²SCAN", "program": "dft", "energy_above_hull_meV_per_atom": 0, "magnetic_order": "none"}, "notes_on_the_results": {"notes": ["The bands have a gap of 2.95 eV, against a gap of 2.98 eV without spin–orbit coupling.", "Within 0.3 eV of their top, the valence bands have maxima at Z (one valley, shared by 2 bands). Valleys with a barrier of under 15 meV between them count as one."]}, "run_times": {"this_property": ["r²SCAN+SOC single point with band energies, 4 runs (24 atoms, 36 k-points): from 23 s (bands at 26 k-points) to 65 s (bands at 90 k-points) on 16 vCPUs (AMD EPYC), summing to 3.4 min.", "BoltzTraP2, band interpolation and Boltzmann transport (24 atoms, 14 bands, 300 irreducible k-points): 5 s on 4 vCPUs (AMD EPYC).", "BoltzTraP2, band interpolation and search for valleys (24 atoms, 14 bands, 300 irreducible k-points): 2 s on 4 vCPUs (AMD EPYC).", "Together these used 55 vCPU-minutes."]}}